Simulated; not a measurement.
{"formula": "AlF3", "space_group": "R-3c", "property": "point defect", "of": {"defect": "Mg on Al's site"}, "method": {"name": "r²SCAN supercell at one k-point, searched from several starting structures in PBEsol, corrected for its size, and set against HSE06's band edges, with the energies of the states that are stable or nearly so from a larger supercell of 152 atoms", "program": "VASP 6.6.1, with our DFT code for the band edges and the permittivity, and pydefect 0.10.1 for the correction", "known_error": "Twenty-four acceptors' levels were 0.26 eV from measured ones on average, and mostly too deep, and localised holes were up to 0.8 eV too deep; formation energies were 0.5 eV off for Schottky and Frenkel pairs, nearly all in halides, and a like calculation of neutral oxygen vacancies was 0.8 eV off; those tests had no larger supercell, with which 21 acceptors' error fell from 0.22 to 0.16 eV."}, "notes": ["Charges from +1 to −1 were calculated, in a supercell of 64 atoms whose images lie 9.8 Å apart. There, at one mean-value k-point, away from Γ, VASP relaxed nine defect structures with PBEsol, and then, with r²SCAN, the best at each charge that the defect held. A relaxation stops, often at its first step in the second functional, once it is predicted to gain under 4 meV more in the first or 8 meV in the second, and that gain is counted. One that runs out of steps may have up to 50 meV left. The size correction (after Kumagai and Oba) uses a static permittivity of 4.7 to 4.9 by axis.", "The remaining notes are on the crystal's structure and ground state.", "The gap of a halide in r²SCAN is typically 25 to 35% too narrow, by our tests."], "caution": "Some of these results are doubtful; see the notes after them.", "values": {"host_band_gap_eV": 10.51, "stable_charges": [0, -1], "further_charges_may_be_stable": true, "transition_levels": [{"charges": "0/-1", "above_valence_band_eV": 3.17, "below_conduction_band_eV": 7.34, "kind": "hole localised at the defect"}], "formation_energy_with_fermi_level_at_valence_band_top_eV": {"0": 1.11, "-1": 4.28}, "formation_energy_with_fermi_level_in_mid_gap_eV": -0.98, "growth_for_these_energies": {"favours_the_defect": "most", "chemical_potentials_from_elements_at_0_K_eV": {"Mg": -9.33, "Al": -12.21}, "in_equilibrium_with": ["F₂ gas at 1000 K and 1 bar", "solid MgF₂ from the Materials Project"]}, "unpaired_electrons": {"0": 1, "-1": 0}, "capture_of_a_carrier": {"charge_before": 0, "captures": "electron", "zero_phonon_line_eV": 7.34, "relaxation_energy_eV": 2.2, "mean_phonon_energy_meV": 57, "huang_rhys_factor": 38.8, "classical_barrier_to_nonradiative_capture_eV": 3.01, "emission_peak_if_radiative_eV": 5.14, "emission_width_at_300_K_eV": 0.93}}, "structure": {"cell": {"a": 4.884, "c": 12.482}, "sites": [["Al", "6b", 0, 0, 0], ["F", "18e", 0.4136, 0, 0.25]], "relaxed_in": "r²SCAN", "starting_structure": "a measured one from the Crystallography Open Database"}, "ground_state": {"method": "r²SCAN", "program": "our DFT code", "energy_above_hull_meV_per_atom": 0, "magnetic_order": "none"}, "notes_on_the_results": {"notes": ["Aligned by the mean electrostatic potential, HSE06's valence-band top lies 1.17 eV below r²SCAN's, and its conduction-band bottom 0.26 eV above r²SCAN's, whose gap is 9.08 eV with the supercell's settings. Unless it is said below, a deep level stays put while those edges move, so its depth changes by that edge's shift.", "With r²SCAN, VASP also relaxed the states that are stable or nearly so in a larger supercell, of 152 atoms whose images lie 12.5 Å apart, and corrected them likewise. That changed their energies by −0.02 eV at 0 with the hole trapped and −0.08 eV at −1. The results include those changes, while the structures, the relaxation that follows a capture and any other state's energy are the first cell's. Counting from the valence-band top, the first cell alone gave (0/−1) at 3.23 eV.", "At the level (0/−1) the hole is localised on a single F (one with 1 Al and 1 Mg neighbours). Its energy is taken from the orbital that it empties, in the distorted cell with that orbital filled, since r²SCAN would spread it out, and moves with the valence-band top from r²SCAN to HSE06. It isn't known whether the defect can turn positive, since no starting structure put a second hole into the first one's distortion.", "At a charge of −1, it has 6 F at 1.92 Å, where Al had 6 F at 1.80 Å. At a charge of 0 the defect has the localised hole. 91% of its orbital is on one F. The F's bond to Al, of 1.73 Å, lengthens by 0.31 Å, and its bond to Mg, of 1.92 Å, lengthens by 0.22 Å. The F moves 0.20 Å relative to those neighbours.", "At a charge of 0 the defect can capture an electron from the conduction-band bottom, which frees 7.34 eV. The atoms then move, by 2.5 amu^½ Å in mass-weighted distance, and give 2.20 eV to phonons, so the emission peaks at 5.14 eV. Of that relaxation, 0.69 eV is the correction for the cell's size, mostly for the ions' polarisation beyond it. The motion and its forces are only those within the cell. By the forces that set off that motion, the phonons' mean energy is 57 meV, and so the Huang–Rhys factor is 39. That makes the band 0.83 eV wide at half its height in the cold, and 0.93 eV at 300 K. The two states' parabolas cross 3.0 eV up, which is the classical barrier to capture without light. Any error in HSE06's gap passes into these energies. Stiff modes rule the phonons' mean energy, so the Huang–Rhys factor is a lower bound. In our tests in GaN, this method's emission peaks were 0.15 to 0.9 eV too low.", "At a charge of +1 at least one starting structure didn't settle, or rearranged the whole cell, and is left out.", "By this method a hole also traps itself in the perfect crystal, by 1.62 eV, so no more than the rest of its depth binds it to the defect.", "F₂ is taken as no richer than at 1000 K and 1 bar, and all else is at 0 K. With the Fermi level less than 6.23 eV below the conduction-band bottom its energy is below zero, so it would form until it had pushed the Fermi level back.", "Only the nearest neighbours are listed, so longer bonds may be left out. HSE06 often makes so wide a gap too narrow, by a few tenths of an eV or, in the widest, by over 2 eV, so levels may lie further from one edge or both than is given, and one just inside the true gap may be missed. The edges' error also passes into the formation energies of charged states, and of those with a shallow or localised carrier."]}, "run_times": {"this_property": ["Our DFT code, r²SCAN single point (8 atoms, 5×5×5 k-mesh): 4 s on 4 vCPUs (AMD EPYC).", "Our DFT code, HSE06 single point with band energies (8 atoms, 4×4×4 k-mesh, bands at 1 k-point): 8 s on 16 vCPUs (AMD EPYC).", "Our DFT code, r²SCAN single point with band energies (8 atoms, 6×6×6 k-mesh, bands at 4 k-points): 4 s on 4 vCPUs (AMD EPYC).", "Our DFT code, r²SCAN DFPT Γ-point phonons, permittivity and Born charges with their ground state (8 atoms, 5×5×5 k-mesh, 5×5×5 k-mesh for the density and further k-points of its own for the field's response): 8 s on 16 vCPUs (AMD EPYC).", "pydefect, finite-size charge corrections, 15 runs: 2 to 3 s each on 4 vCPUs, summing to 34 s.", "Its runs, timed or not, include those on the perfect crystal, and any on an element, but not those behind its hull of competing phases."]}}